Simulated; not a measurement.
{"formula": "Ba2AlIr3O12", "space_group": "R-3m", "property": "relaxed structure and formation energy", "method": {"name": "r²SCAN", "program": "our DFT code", "known_error": "On oxides and halides in our tests, it missed measured formation enthalpies by 0.07 eV per atom and volumes by 1% on average. Its competing phases and elements may have used any of our builds. Put on one zero, their energies agreed within 0.13 meV per atom in nine of ten, but about one magnetic run in fifty ended in another state."}, "notes": ["The values with spin–orbit coupling rest on a further run, with no atom moved and the spins started along c. All the others leave it out. In our tests on six compounds, our DFT code and VASP differed by 0.01 eV per atom on average in the coupling's effect on the formation energy.", "The hull is built from a list of measured and predicted phases of these elements, in the same method. Most of those were relaxed by a learned potential and then loosely by DFT, which in a few left the potential's cell as it was.", "In our tests the cohesive energies of 22 transition metals missed by 0.4 eV per atom on average, and a compound carries its elements' errors in proportion.", "A label such as O1 counts that element's sites, in the structure's order.", "The formation energy is relative to bcc Ba, fcc Al, fcc Ir and O₂ molecules.", "Our list of phases has no other structure of this formula, so none was compared.", "Without a U, r²SCAN can turn an insulating oxide or halide with moments into a metal.", "The magnetic orders were compared without spin–orbit coupling, which is strong on Ir, and can change which is lowest.", "r²SCAN can give a metal moments that are too large, or that the real one lacks, and can choose the wrong order."], "caution": "Some of these results are doubtful; see the notes after them.", "values": {"formation_energy_eV_per_atom": -1.652, "energy_above_hull_meV_per_atom": 77, "cohesive_energy_eV_per_atom": 5.16, "band_gap_eV": 0.0, "states_at_fermi_level_per_eV_per_atom": 0.11, "unenhanced_sommerfeld_coefficient_mJ_per_K2_per_mol_of_atoms": 0.25, "density_g_per_cm3": 7.24, "volume_Å3_per_atom": 13.64, "magnetic_order": "antiferromagnetic", "kind_of_order_is_decided_in_this_method": true, "net_moment_μB_per_formula_unit": 0.0, "formation_energy_with_spin_orbit_eV_per_atom": -1.666, "band_gap_with_spin_orbit_eV": 0.0, "states_at_fermi_level_with_spin_orbit_per_eV_per_atom": 0.19, "dimensions_of_bonding": 3, "is_polar": false, "nearest_neighbours_Å": {"Al–O": 1.84, "Ir–O": 1.86, "Ba–O": 2.88}, "neighbours": {"Ba": "9 O (3 at 2.88, 3 at 2.98 and 3 at 3.15 Å) [6 more O at 3.67 Å]", "Al": "6 O at 1.84 Å [AlO₆ octahedron]", "Ir": "6 O (2 at 1.86 and 4 at 1.96 Å) [IrO₆ octahedron, angles 84 to 96°]", "O1": "1 Al at 1.84 Å, 1 Ir at 1.86 Å (Al–O–Ir 139°) and 1 Ba at 2.88 Å", "O2": "2 Ir at 1.96 Å (130° apart) and 2 Ba at 2.98 and 3.15 Å"}, "shortest_distances_of_other_pairs_Å": {"Al–Ir": 3.47, "Ir–Ir": 3.56, "Ba–Ir": 3.7}, "lowest_mixture_of_other_formulas": [{"formula": "Ba4Ir6O19", "space_group": "I23", "share_of_atoms": 0.768, "formation_energy_eV_per_atom": -1.574, "structure_is_by_analogy": true}, {"formula": "Ba7Al64O103", "space_group": "P-62m", "share_of_atoms": 0.13, "formation_energy_eV_per_atom": -3.324, "structure_is_from": "the Materials Project"}, {"formula": "O2", "space_group": "C2/m", "share_of_atoms": 0.056, "formation_energy_eV_per_atom": -0.028, "structure_is_from": "the Materials Project"}, {"formula": "AlIrO4", "space_group": "I4_1md", "share_of_atoms": 0.047, "formation_energy_eV_per_atom": -1.879, "structure_is_from": "Alexandria"}], "energy_above_that_mixture_meV_per_atom": 77}, "structure": {"cell": {"a": 7.112, "c": 16.808}, "sites": [["Ba", "6c", 0, 0, 0.3499], ["Al", "3a", 0, 0, 0], ["Ir", "9d", 0.5, 0, 0.5], ["O", "18h", 0.1249, 0.8751, 0.9396], ["O", "18h", 0.1318, 0.8682, 0.2014]], "relaxed_in": "r²SCAN", "before_relaxation": {"source": "a calculated one from the Alexandria database", "space_group": "R-3m", "cell": {"a": 7.184, "c": 16.993}, "sites": [["Ba", "6c", 0, 0, 0.3476], ["Al", "3a", 0, 0, 0], ["Ir", "9d", 0.5, 0, 0.5], ["O", "18h", 0.126, 0.874, 0.9407], ["O", "18h", 0.1327, 0.8673, 0.201]]}}, "notes_on_the_results": {"notes": ["DFT reaches this structure both by itself and after a learned potential has taken the relaxation's first steps. No distortion of lower symmetry was looked for, except any that an order of spins or orbitals brings, so the crystal may be unstable against one.", "The states at the Fermi level are averaged over about 0.1 eV. Its bands overlap so little that this average may be what gives it most of them, so they and the Sommerfeld coefficient are only rough.", "Through its 9 O, Ba shares faces with 3 Ir, edges with 3 Ba, and corners with 3 Al and 6 Ir. Through its 6 O, Al shares corners with 6 Ba and 6 Ir. Through its 6 O, Ir shares faces with 2 Ba, and corners with 4 Ba, 2 Al and 4 Ir (Ir–O–Ir 130°).", "In its magnetic order, a distortion shifts atoms by up to 0.10 Å, which is averaged out in the structure that is given.", "Any gap is under 0.05 eV, as the valence and conduction bands touch or nearly do. They are at most 0.02 eV apart.", "With spin–orbit coupling it has no gap, as the valence and conduction bands overlap by at least 0.02 eV."]}, "run_times": {"relaxation_and_ground_state": ["The learned potential PET-MAD, first guess at the structure, which DFT may not use (18 atoms): 15 s on 4 vCPUs (Intel Xeon).", "Our DFT code, r²SCAN single point, 5 runs (18 atoms): from 15 s (5×5×5 k-mesh, light settings) to 32 s (128 k-points, spin-polarised, light settings) on 4 vCPUs (Intel Xeon), summing to 2.0 min.", "Our DFT code, r²SCAN single point, 11 runs (spin-polarised): from 9 s (36 atoms, 64 k-points, light settings) to 6.0 min (36 atoms, 256 k-points) on 16 vCPUs, summing to 10 min.", "Our DFT code, r²SCAN relaxation, 5 runs (spin-polarised): from 19 s (18 atoms, 4×4×4 k-mesh, 5 steps) to 49 s (36 atoms, 96 k-points, 7 steps) on 16 vCPUs, summing to 3.1 min.", "Our DFT code, r²SCAN single point with band energies, 2 runs (36 atoms, 256 k-points, spin-polarised): 2.8 min (bands at 23 k-points) and 3.8 min (bands at 162 k-points) on 16 vCPUs.", "Our DFT code, r²SCAN single point with density of states (36 atoms, 48 k-points, 384-point k-mesh for the density of states, spin-polarised): 2.7 min on 16 vCPUs (Intel Xeon).", "Our DFT code, r²SCAN+SOC single point with density of states (36 atoms, 48 k-points, 384-point k-mesh for the density of states): 2.4 min on 16 vCPUs (AMD EPYC).", "Our DFT code, r²SCAN+SOC single point with band energies (36 atoms, 48 k-points, bands at 12 k-points): 94 s on 16 vCPUs (Intel Xeon).", "Together these used 7.3 vCPU-hours."]}}